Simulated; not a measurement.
{"formula": "KNiF3", "space_group": "Pm-3m", "property": "the elastic constants, and the bulk, shear and Young's moduli", "method": {"name": "small strains, starting from the crystal as relaxed in PBE+D3", "program": "our DFT code", "run_in": "PBE+D3", "as_run": ["Our DFT code strained the relaxed crystal, in PBE+D3."], "in_general": "The cell is strained slightly along each independent direction, its atoms are relaxed, and the elastic constants are read from the stresses, in the ground state's own method and magnetic order. The moduli are Hill's means for a dense polycrystal at 0 K. They say how a perfect crystal gives at first, and nothing of when it yields or breaks. Our DFT code, VASP or ABINIT gives the forces and stresses, and our own scripts fit the constants to them. Outside our DFT code they also relax the atoms, and they correct VASP's stress for its cutoff."}, "notes": ["Our DFT code strained the relaxed crystal, in PBE+D3."], "values": {"bulk_modulus_in_GPa": 79, "shear_modulus_in_GPa": 41, "Young's_modulus_in_GPa": 104}, "structure": {"cell": {"a": 4.029}, "sites": [["K", "1a", 0, 0, 0], ["Ni", "1b", 0.5, 0.5, 0.5], ["F", "3c", 0, 0.5, 0.5]], "relaxed_in": "PBE+D3", "starting_structure": "a measured one from the Crystallography Open Database"}, "notes_on_the_results": {"notes": ["Elastic constants in GPa (atoms relaxed under strains of about 1%): C₁₁ = 150, C₁₂ = 44.3, C₄₄ = 34.3.", "A polycrystal, by Hill's mean: bulk modulus 79.4 GPa, shear modulus 40.7 GPa, Young's modulus 104 GPa, Poisson's ratio 0.28."]}, "run_times": {"this_calculation": ["Our DFT code, PBE+D3 relaxation in a fixed cell for the elastic constants, 3 runs (10 atoms, 5×5×5 k-mesh, spin-polarised, 1 step): 5 to 6 s each on 4 vCPUs (AMD EPYC), summing to 17 s."]}}